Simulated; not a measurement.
{"formula": "BiIn3S6", "space_group": "P2_1/m", "property": "phonon spectrum", "method": {"name": "harmonic phonons by finite displacements in r²SCAN+rVV10", "program": "The DFT code for the forces and phonopy 4.13 for the interpolation, with our own scripts for the force constants and sums", "known_error": "In our tests of r²SCAN on insulators without moments, the highest optical frequency at Γ, without any longitudinal shift, was typically 1.3% from the measured one (91 crystals) and the entropy at 298 K 1.2% (62), with nine in ten within about 6 and 4%, but one soft polar mode was 30% too low."}, "notes": ["The force constants are from frozen waves at 8 distinct wavevectors, on a superlattice that is at least 7 Å across. One 10.5 Å across wasn't run, since it might have passed our limits on one calculation's memory, time or number of runs.", "The LO–TO splitting is from Born charges and ε∞ found by perturbation theory with r²SCAN.", "The optical frequencies at Γ are without the shift of the longitudinal modes.", "The sums over the modes are given whether or not the crystal survives to each temperature, and leave out anharmonicity and thermal expansion.", "An instability between the calculated wavevectors could be missed, as could a weak one to a uniform strain.", "The Debye temperature is that of a Debye spectrum with the same mean frequency, and can lie far from the usual one, which rests on the sound waves.", "The dispersion's lines are in the reciprocal axes of the conventional cell, and run from Γ up to the wave that doubles the primitive cell. A point with * is interpolated, which is least sure for the lowest branches, and can make a real mode imaginary. At ζ = 0 the longitudinal modes have their shift for that direction. On a superlattice under 10 Å across, a low mode with * can be off by half or more, as one was in our test of HfVGe. Here the interpolation may well make the lowest modes too soft.", "Wavevectors q are in the reciprocal axes of the conventional cell.", "The vibrations are calculated without spin–orbit coupling, which can shift them with such heavy atoms.", "The remaining notes are on the crystal's structure and ground state.", "Without spin–orbit coupling, the gap in r²SCAN+rVV10 of a compound of Pb, Bi or Po can be far wider than the real one, as it is in PbTe and Bi₂Te₃.", "With spin–orbit coupling a gap in r²SCAN+rVV10 is usually too narrow, so it needn't be nearer the real one than the gap without."], "caution": "Some of these results are doubtful; see the notes after them.", "values": {"has_imaginary_modes": null, "highest_frequency_cm-1": 353, "optical_frequencies_at_gamma_cm-1": [27, 36, 39, 46, 47, 47, 49, 52, 56, 58, 60, 71, 73, 78, 85, 90, 99, 100, 103, 112, 114, 130, 135, 152, 158, 178, 182, 191, 207, 207, 211, 212, 219, 225, 226, 236, 251, 253, 254, 255, 258, 261, 263, 266, 266, 271, 280, 285, 288, 290, 293, 298, 299, 304, 308, 345, 351], "highest_longitudinal_frequency_at_gamma_cm-1": 353, "frequencies_at_zone_boundary_cm-1": {"q = (0, 0, 1/2)": [9, 20, 23, 29, 36, 36, 37, 41, 44, 51, 53, 57, 66, 66, 68, 71, 73, 76, 95, 100, 106, 106, 114, 120, 126, 135, 158, 173, 176, 190, 204, 208, 209, 210, 210, 222, 225, 228, 238, 243, 251, 257, 259, 263, 266, 266, 267, 268, 280, 283, 288, 288, 291, 293, 300, 300, 306, 309, 347, 350], "q = (1/2, 0, 1/2)": [14, 29, 31, 32, 33, 34, 41, 47, 50, 50, 58, 61, 61, 62, 63, 70, 70, 82, 86, 93, 105, 106, 112, 120, 125, 131, 166, 172, 179, 187, 200, 205, 210, 210, 221, 221, 223, 234, 234, 245, 252, 256, 257, 260, 260, 264, 269, 271, 279, 285, 286, 288, 290, 291, 299, 304, 307, 311, 351, 352], "q = (1/2, 0, 0)": [17, 22, 32, 32, 37, 42, 42, 45, 47, 50, 51, 52, 53, 68, 69, 69, 73, 84, 91, 100, 102, 103, 109, 117, 130, 131, 156, 166, 175, 187, 196, 203, 211, 212, 215, 220, 228, 236, 239, 247, 253, 255, 258, 258, 262, 269, 271, 273, 278, 279, 281, 288, 290, 295, 300, 301, 309, 310, 349, 352], "q = (0, 1/2, 0)": [42, 42, 46, 46, 55, 55, 61, 61, 62, 62, 73, 73, 80, 80, 84, 84, 97, 97, 108, 108, 114, 114, 121, 121, 161, 161, 187, 187, 198, 198, 208, 208, 218, 218, 221, 221, 225, 225, 238, 238, 262, 262, 264, 264, 269, 269, 278, 278, 279, 279, 288, 288, 307, 307, 310, 310, 314, 314, 340, 340], "q = (1/2, 1/2, 0)": [42, 42, 50, 50, 55, 55, 60, 60, 64, 64, 74, 74, 80, 80, 87, 87, 91, 91, 107, 107, 114, 114, 125, 125, 157, 157, 190, 190, 196, 196, 210, 210, 218, 218, 220, 220, 225, 225, 240, 240, 256, 256, 265, 265, 271, 271, 277, 277, 280, 280, 288, 288, 307, 307, 310, 310, 314, 314, 340, 340], "q = (1/2, 1/2, 1/2)": [45, 45, 46, 46, 55, 55, 59, 59, 64, 64, 73, 73, 79, 79, 84, 84, 97, 97, 113, 113, 117, 117, 123, 123, 152, 152, 190, 190, 196, 196, 207, 207, 218, 218, 222, 222, 225, 225, 242, 242, 257, 257, 266, 266, 268, 268, 278, 278, 281, 281, 287, 287, 307, 307, 311, 311, 314, 314, 340, 340], "q = (0, 1/2, 1/2)": [46, 46, 48, 48, 55, 55, 60, 60, 62, 62, 74, 74, 77, 77, 82, 82, 99, 99, 108, 108, 117, 117, 124, 124, 154, 154, 188, 188, 200, 200, 205, 205, 217, 217, 220, 220, 226, 226, 244, 244, 260, 260, 265, 265, 269, 269, 278, 278, 279, 279, 288, 288, 308, 308, 310, 310, 314, 314, 340, 340]}, "dispersion_cm-1": {"(ζ, 0, 0)": {"ζ = 0": [0, 0, 0, 30, 37, 39, 46, 47, 47, 49, 52, 56, 58, 64, 71, 73, 77, 85, 91, 99, 100, 103, 112, 115, 130, 135, 158, 160, 178, 184, 191, 207, 211, 212, 219, 224, 225, 227, 246, 253, 254, 255, 257, 258, 263, 266, 266, 271, 279, 281, 288, 288, 290, 295, 299, 300, 306, 308, 349, 351], "ζ = 1/4*": [14, 15, 26, 31, 34, 41, 45, 45, 47, 48, 50, 54, 56, 65, 70, 73, 76, 86, 90, 100, 100, 105, 110, 116, 130, 133, 158, 162, 176, 189, 190, 205, 211, 211, 219, 220, 226, 231, 244, 250, 253, 255, 256, 258, 263, 269, 269, 272, 279, 279, 284, 288, 290, 294, 299, 304, 307, 308, 349, 352], "ζ = 1/2": [17, 22, 32, 32, 37, 42, 42, 45, 47, 50, 51, 52, 53, 68, 69, 69, 73, 84, 91, 100, 102, 103, 109, 117, 130, 131, 156, 166, 175, 187, 196, 203, 211, 212, 215, 220, 228, 236, 239, 247, 253, 255, 258, 258, 262, 269, 271, 273, 278, 279, 281, 288, 290, 295, 300, 301, 309, 310, 349, 352]}, "(0, ζ, 0)": {"ζ = 0": [0, 0, 0, 27, 37, 45, 47, 47, 49, 50, 52, 57, 58, 60, 71, 73, 77, 85, 90, 100, 103, 112, 114, 130, 135, 152, 158, 178, 182, 185, 191, 207, 207, 211, 212, 225, 226, 227, 236, 251, 254, 255, 258, 261, 263, 266, 266, 271, 279, 285, 288, 290, 293, 298, 299, 304, 308, 309, 345, 351], "ζ = 1/4*": [31, 33, 41, 44, 48, 52, 53, 57, 63, 68, 69, 73, 74, 78, 82, 84, 94, 98, 99, 106, 107, 112, 114, 126, 159, 167, 178, 190, 191, 195, 201, 204, 206, 208, 216, 224, 231, 235, 238, 241, 250, 251, 259, 265, 266, 274, 274, 281, 281, 285, 290, 293, 295, 296, 299, 299, 303, 310, 341, 344], "ζ = 1/2": [42, 42, 46, 46, 55, 55, 61, 61, 62, 62, 73, 73, 80, 80, 84, 84, 97, 97, 108, 108, 114, 114, 121, 121, 161, 161, 187, 187, 198, 198, 208, 208, 218, 218, 221, 221, 225, 225, 238, 238, 262, 262, 264, 264, 269, 269, 278, 278, 279, 279, 288, 288, 307, 307, 310, 310, 314, 314, 340, 340]}, "(0, 0, ζ)": {"ζ = 0": [0, 0, 0, 28, 37, 39, 46, 47, 47, 49, 53, 56, 58, 62, 71, 73, 77, 86, 99, 100, 100, 103, 112, 114, 130, 135, 158, 171, 178, 191, 195, 207, 210, 211, 212, 219, 225, 228, 237, 253, 254, 255, 258, 261, 263, 266, 266, 271, 279, 281, 288, 290, 292, 294, 299, 300, 307, 308, 346, 351], "ζ = 1/4*": [12, 13, 19, 26, 35, 36, 43, 44, 45, 51, 55, 56, 58, 65, 69, 71, 77, 80, 96, 100, 103, 107, 114, 114, 129, 135, 158, 172, 177, 190, 199, 208, 209, 210, 210, 221, 225, 228, 238, 248, 252, 256, 259, 263, 265, 266, 266, 270, 280, 282, 288, 289, 292, 294, 300, 300, 306, 308, 346, 351], "ζ = 1/2": [9, 20, 23, 29, 36, 36, 37, 41, 44, 51, 53, 57, 66, 66, 68, 71, 73, 76, 95, 100, 106, 106, 114, 120, 126, 135, 158, 173, 176, 190, 204, 208, 209, 210, 210, 222, 225, 228, 238, 243, 251, 257, 259, 263, 266, 266, 267, 268, 280, 283, 288, 288, 291, 293, 300, 300, 306, 309, 347, 350]}}, "density_of_states": {"bin_width_cm-1": 20, "percent_of_modes": [1, 3, 11, 10, 7, 7, 2, 2, 3, 5, 8, 6, 6, 10, 9, 7, 1, 3]}, "mean_frequency_cm-1": 180, "mean_frequency_by_element_cm-1": {"Bi": 78, "In": 112, "S": 230}, "debye_temperature_of_the_mean_frequency_K": 345, "widest_gap_cm-1": 24, "branch_groups": [{"branches": 58, "range_cm-1": [0, 315], "kinetic_energy_percent": {"S": 59, "In": 31, "Bi": 10}}, {"branches": 2, "range_cm-1": [339, 353], "kinetic_energy_percent": {"S": 92}}], "zero_point_energy_meV_per_atom": 33.4, "vibrational_free_energy_meV_per_atom": {"50 K": 32, "100 K": 28, "200 K": 7, "298 K": -24, "600 K": -161, "1000 K": -402}, "vibrational_entropy_J_per_K_mol_atoms": {"50 K": 5.4, "100 K": 13.0, "200 K": 25.7, "298 K": 34.6, "600 K": 51.3, "1000 K": 63.9}, "isochoric_heat_capacity_J_per_K_mol_atoms": {"50 K": 7.8, "100 K": 14.8, "200 K": 21.2, "298 K": 23.1, "600 K": 24.5, "1000 K": 24.8}, "isochoric_specific_heat_at_298_K_J_per_g_K": 0.31, "mean_on_site_force_constant_N_per_m": {"Bi": 100, "In": 127, "S": 111}, "rms_displacement_along_one_axis_at_298_K_Å": null, "rms_displacement_along_one_axis_at_0_K_Å": null, "rms_displacement_by_axis_at_298_K_Å": null}, "structure": {"cell": {"a": 10.711, "b": 3.869, "c": 12.47, "beta": 116.81}, "sites": [["Bi", "2e", 0.1004, 0.25, 0.4104], ["In", "2e", 0.2775, 0.25, 0.7884], ["In", "2e", 0.4703, 0.25, 0.3624], ["In", "2e", 0.8807, 0.25, 0.0341], ["S", "2e", 0.0267, 0.25, 0.763], ["S", "2e", 0.1518, 0.25, 0.1072], ["S", "2e", 0.4869, 0.25, 0.7484], ["S", "2e", 0.6606, 0.25, 0.5795], ["S", "2e", 0.664, 0.25, 0.0651], ["S", "2e", 0.8494, 0.25, 0.4053]], "relaxed_in": "r²SCAN+rVV10", "starting_structure": "a calculated one from the Alexandria database"}, "ground_state": {"method": "r²SCAN+rVV10", "program": "dft", "energy_above_hull_meV_per_atom": 25, "magnetic_order": "none"}, "notes_on_the_results": {"notes": ["No mode is imaginary at the wavevectors that were calculated. Between them the interpolation dips to 10i cm⁻¹ in a few modes, which is probably its own error.", "The zone's boundary is listed only where a wave doubles the cell. The softest mode there has 64% of its kinetic energy on In, 22% on S and 14% on Bi. S moves furthest.", "The displacements are unsettled and may be far off, and the sums at 50 to 200 K are less sure than the rest, since they rest on the longest waves, which the interpolation makes too soft.", "A mode at Γ or on the zone's boundary is too soft, beside the calculation's noise, to be sure of its frequency or that it's real."]}, "run_times": {"this_property": ["r²SCAN+rVV10 single point, 161 runs: from 21 s (20 atoms, 96 k-points) to 1.9 min (40 atoms, 48 k-points) on 16 vCPUs (AMD EPYC), summing to 3.0 h.", "r²SCAN DFPT permittivity and Born charges with their ground state (20 atoms, 40 k-points, further k-points of its own for the field's response): 84 s on 16 vCPUs (AMD EPYC).", "phonopy, phonon spectrum and thermal properties from given force constants (20 atoms): 6 s on 4 vCPUs (AMD EPYC).", "phonopy, phonon density of states from given force constants (20 atoms): 3 s on 4 vCPUs (AMD EPYC).", "phonopy, phonon dispersion from given force constants (20 atoms): 2 s on 4 vCPUs (AMD EPYC).", "Together these used 48 vCPU-hours."]}}